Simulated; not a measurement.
{"formula": "SmMnSi", "space_group": "P4/nmm", "property": "plasma frequency and Fermi velocity", "method": {"name": "r²SCAN", "program": "Our DFT code and BoltzTraP2 26.3.1", "known_error": "In our tests on 28 metals, its plasma frequencies missed the measured ones by 13% in the median and were mostly too high, most of all in the magnets Fe and FeSn, at 1.7 and 2.6 times the measured."}, "notes": ["BoltzTraP2 interpolated the bands from 405 irreducible k-points. The sums over the Fermi surface are at 300 K, without spin–orbit coupling. The plasma frequency is Drude's, unscreened. All electrons are taken to have one mean free path λ, which isn't calculated. Correlations that make electrons heavier are left out.", "These are the figures of the magnetic order that is given, and can change much with that order.", "The remaining notes are on the crystal's structure and ground state.", "Sm is calculated as trivalent, with its 4f electrons held in the core, so their moment and levels are left out. Its PAW file is pslibrary's, regenerated with an added f projector that was set by agreement with VASP.", "r²SCAN can give a metal moments that are too large, or that the real one lacks, and can choose the wrong order.", "r²SCAN's large moments on Mn made several metals' volumes over 5% too large in our tests."], "caution": "Some of these results are doubtful; see the notes after them.", "values": {"plasma_frequency_eV": 0.68, "rms_fermi_velocity_1e5_m_per_s": 1.32, "resistivity_times_mean_free_path_1e-16_ohm_m2": 153, "lowest_plasma_frequency_eV": 0.65, "highest_plasma_frequency_eV": 0.73, "resistivity_times_mean_free_path_along_best_axis_1e-16_ohm_m2": 138, "resistivity_times_mean_free_path_along_worst_axis_1e-16_ohm_m2": 162}, "structure": {"origin_choice": 2, "cell": {"a": 4.083, "c": 7.294}, "sites": [["Sm", "2c", 0.25, 0.25, 0.347], ["Mn", "2a", 0.75, 0.25, 0], ["Si", "2c", 0.25, 0.25, 0.7863]], "relaxed_in": "r²SCAN", "starting_structure": "a calculated one from the Materials Project"}, "ground_state": {"method": "r²SCAN", "program": "our DFT code", "energy_above_hull_meV_per_atom": 0, "magnetic_order_without_4f_moments": "antiferromagnetic"}, "notes_on_the_results": {"notes": ["The plasma frequency is 0.65 eV in the ab plane and 0.73 along c, with a root mean square of 0.68.", "The resistivity times λ is 162 × 10⁻¹⁶ Ω m² in the ab plane and 138 along c, with a harmonic mean of 153.", "In this method it has few carriers, whose number rests on a slight overlap of the bands, so these figures are only rough."]}, "run_times": {"this_property": ["Our DFT code, r²SCAN single point with band energies (6 atoms, 720 k-points, bands at 72 k-points, spin-polarised): 28 s on 4 vCPUs (AMD EPYC).", "Our DFT code, r²SCAN single point with band energies, 4 runs (6 atoms, 720 k-points, spin-polarised): from 17 s (bands at 168 k-points) to 25 s (bands at 320 k-points) on 16 vCPUs (AMD EPYC), summing to 86 s.", "BoltzTraP2, band interpolation and Boltzmann transport, 3 runs (6 atoms, 8 bands): from 4 s (72 irreducible k-points) to 5 s (405 irreducible k-points) on 4 vCPUs (AMD EPYC), summing to 13 s.", "Together these used 26 vCPU-minutes."]}}